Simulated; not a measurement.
{"reaction": "[GeBr2]2 → 2 GeBr2", "what": "Splitting the dimer of germanium dibromide, in the gas", "about": "Each species is calculated as one uncharged molecule in vacuum, in its lowest form found, whatever its form in a real solid, liquid or vapour. Molecules are chosen to fill series, and some have never been made.", "series": ["Splitting the dimer of MBr2, in the gas", "Splitting the dimer of GeZ2, in the gas"], "method": {"program": "The DFT code, in Gaussian basis sets, with all electrons and scalar relativity (X2C).", "structures": "Shapes, conformers and spins were searched with the learned potential OrbMol-v2. The lowest few of each spin were then relaxed in PBE0-D3(BJ), which also gave the harmonic vibrations. That used x2c-TZVPPall on C and H, and the energies' basis on other atoms.", "energies": "Single points on those structures, each with a search for lower electronic states, in x2c-TZVPPall (quadruple zeta from K on) with added diffuse functions, and with no counterpoise correction. Open shells are unrestricted, and so is a singlet where that lowers it. Each species has the spin that is lowest in ωB97M-V, which is the main method. ωB97M(2) is a double hybrid.", "CCSD(T)": "On restricted Hartree–Fock orbitals, in x2c-TZVPPall, plus MP2's change on going to x2c-QZVPPall with added diffuse functions. Hf to Hg instead have cc-pwCVTZ-PP and cc-pwCVQZ-PP, with core potentials. The valence is correlated, with any shells just under it, and the rest is frozen. It isn't extrapolated to a complete basis.", "thermal_terms": "An ideal gas at 1 bar, of rigid rotors with PBE0-D3(BJ)'s unscaled harmonic vibrations. The entropy of modes under about 100 cm⁻¹ is damped by Grimme's formula. Only one conformer counts, so entropies and free energies of floppy molecules are rough. All the methods share these terms, and the spin–orbit shift.", "charges_and_bond_orders": "Intrinsic charges and spin populations come from the DFT code's own form of intrinsic atomic orbitals, and bond orders are Wiberg–Mayer indices in similar orbitals.", "spin_orbit_coupling": "Only degenerate radicals' first-order lowering is counted, from their PBE0 orbitals, or for a free atom from the DFT code's built-in PBE atom."}, "check_against_measurements": "This reaction counts as unchecked, as the check had too few cases like it. On 20 measured enthalpies of splitting dimers (halides of Li, Na, K, Al, Ga, In, Sn and Fe, and Al2Me6), ωB97M-V is off by a mean of 5 kJ/mol (3.1%), and passes the marks that were set beforehand.", "check_of_the_search": "Of 139 random reactions that were searched again, with 2.5 times the effort and other random starts, 0 of 263 species and 2 of 32 saddles came out over 4 kJ/mol lower. The largest fall in a barrier was 41 kJ/mol (13%). The reaction enthalpies moved by a mean of 0.1 kJ/mol (0.04%). That leaves out 1 whose repeat hadn't ended.", "products_less_reactants": {"enthalpy_at_298_K_kJ_per_mol": {"ωB97M-V": 77.5, "PBE0-D3(BJ)": 87.1, "r²SCAN-D4": 81.0, "ωB97M(2)": 77.1, "CCSD(T)": 76.0}, "agreement": "The 5 values agree on its sign. They span 11 kJ/mol, or 14% of ωB97M-V's.", "its_parts_kJ_per_mol": {"ωB97M-V electronic energy": 82.4, "spin–orbit shift": 0.0, "PBE0-D3(BJ) zero-point energy": -2.2, "heating to 298 K": -2.7}, "PBE0-D3(BJ)_entropy_at_298_K_J_per_mol_K": 171, "ωB97M-V_Gibbs_energy_at_1_bar_kJ_per_mol": {"298 K": 26, "500 K": -11, "700 K": -49}, "D3(BJ)_dispersion's_part_of_PBE0's_value_kJ_per_mol": 18.6}, "ceilings_on_the_rate": {"method": "A rough ceiling, as no path was searched: the equilibrium constant, times the rate at which the two products would rejoin if every collision of hard spheres 5 Å across did so, and at most kT/h. A barrier to rejoining, a change of spin or the need to line up makes the real rate lower, perhaps by powers of ten. It's the forward rate alone, in the high-pressure limit, so a small molecule at a reactor's pressure can be far slower, and a surface far faster. The rates aren't checked against measurements, and an error of 10 kJ/mol changes one 8-fold at 300 °C. The methods share their entropies, whose error can be tenfold too, and isn't in the spread.", "200 °C": {"log10_of_the_rate_per_s": {"ωB97M-V": 9.9, "PBE0-D3(BJ)": 8.9, "r²SCAN-D4": 9.6, "ωB97M(2)": 10.0, "CCSD(T)": 10.1}, "spread_across_methods_in_powers_of_ten": 1.2, "in_ωB97M-V": {"set_by": "the products' parting", "ΔH_kJ_per_mol": 75, "log10_of_the_prefactor_of_exp(−ΔH/RT)_per_s": 18.2}}, "300 °C": {"log10_of_the_rate_per_s": {"ωB97M-V": 11.5, "PBE0-D3(BJ)": 10.6, "r²SCAN-D4": 11.2, "ωB97M(2)": 11.5, "CCSD(T)": 11.6}, "spread_across_methods_in_powers_of_ten": 1.0, "in_ωB97M-V": {"set_by": "the products' parting", "ΔH_kJ_per_mol": 73, "log10_of_the_prefactor_of_exp(−ΔH/RT)_per_s": 18.1}}, "400 °C": {"log10_of_the_rate_per_s": {"ωB97M-V": 12.6, "PBE0-D3(BJ)": 11.8, "r²SCAN-D4": 12.3, "ωB97M(2)": 12.6, "CCSD(T)": 12.7}, "spread_across_methods_in_powers_of_ten": 0.9, "in_ωB97M-V": {"set_by": "the products' parting", "ΔH_kJ_per_mol": 71, "log10_of_the_prefactor_of_exp(−ΔH/RT)_per_s": 18.1}}}, "species": [{"species": "[GeBr2]2", "name": "germanium dibromide dimer", "formula": "Br4Ge2", "spin": "singlet", "starts_relaxed": {"by the learned potential": 48, "by DFT, until clearly higher": 6}, "in_PBE0-D3(BJ)": {"bonds_to_the_centre": [{"ligand": "Br", "count": 2, "binds": "bridging", "distances_Å": {"Ge–Br": [2.58, 2.611]}, "sum_of_those_bonds'_orders": 1.21, "ligand's_intrinsic_charge_e": -0.17}, {"ligand": "Br", "count": 1, "distances_Å": {"Ge–Br": 2.37}, "bond_order": 0.99, "relaxed_force_constant_N_per_m": 150, "ligand's_intrinsic_charge_e": -0.28}, {"ligand": "Br", "count": 1, "distances_Å": {"Ge–Br": 2.35}, "bond_order": 1.04, "relaxed_force_constant_N_per_m": 167, "ligand's_intrinsic_charge_e": -0.27}], "angles_degrees": {"Br–Ge–Br": [88, 96]}, "distance_between_the_centres_Å": 3.452, "bond_order_between_the_centres": 0.04, "centre's_charge_e": {"intrinsic": 0.44, "Bader": 1.0}, "dipole_moment_D": 1.31, "highest_filled_level_eV": -7.56, "orbital_gap_eV": 5.3, "zero_point_energy_kJ_per_mol": 10.2, "entropy_at_298_K_J_per_mol_K": 464, "strongest_harmonic_infrared_bands_[cm⁻¹,km/mol]": [[187, 82], [200, 34], [210, 9], [269, 19], [280, 70]], "atoms_Å": "Ge 0.000 0.000 0.000; Br 0.684 -2.441 -0.476; Br -0.597 0.530 -2.231; Ge 2.522 -1.319 -1.954; Br 2.489 0.639 -0.227; Br 4.368 -2.472 -1.070"}}, {"species": "GeBr2", "name": "germanium dibromide", "formula": "Br2Ge", "spin": "singlet", "spins_tried": ["singlet", "triplet"], "starts_relaxed": {"by the learned potential": 14, "by DFT, until clearly higher": 6}, "in_PBE0-D3(BJ)": {"bonds_to_the_centre": [{"ligand": "Br", "count": 2, "distances_Å": {"Ge–Br": 2.337}, "bond_order": 1.11, "relaxed_force_constant_N_per_m": 178, "ligand's_intrinsic_charge_e": -0.24}], "angles_degrees": {"Br–Ge–Br": [101]}, "centre's_charge_e": {"intrinsic": 0.48, "Bader": 0.99}, "dipole_moment_D": 1.88, "highest_filled_level_eV": -7.83, "orbital_gap_eV": 4.65, "zero_point_energy_kJ_per_mol": 4.0, "entropy_at_298_K_J_per_mol_K": 318, "strongest_harmonic_infrared_bands_[cm⁻¹,km/mol]": [[280, 81], [289, 24]], "atoms_Å": "Ge 0.000 0.000 0.000; Br -2.136 -0.863 0.393; Br 0.897 -1.627 -1.418"}}], "notes_on_the_results": {"remarks": ["The dimer is bridged by 2 Br."]}, "run_times": ["search over shapes, conformers and spins, with the learned potential OrbMol-v2, 2 runs (3 to 6 atoms): 12 to 43 s each on 4 vCPUs (AMD EPYC).", "PBE0-D3(BJ) relaxations and vibrations, in the DFT code (6 atoms): 706 s on 8 vCPUs (AMD EPYC).", "single points in four functionals, with PBE0's charges and bond orders, in the DFT code (6 atoms): 130 s on 8 vCPUs (AMD EPYC).", "PBE0-D3(BJ) relaxations and vibrations, in the DFT code (3 atoms): 240 s on 4 vCPUs (AMD EPYC).", "single points in four functionals, with PBE0's charges and bond orders, in the DFT code (3 atoms): 25 s on 4 vCPUs (AMD EPYC).", "CCSD(T) in a triple-zeta basis, and MP2 in a quadruple-zeta one, in the DFT code (6 atoms): 171 s on 16 vCPUs (AMD EPYC).", "CCSD(T) in a triple-zeta basis, and MP2 in a quadruple-zeta one, in the DFT code (3 atoms): 8 s on 8 vCPUs (AMD EPYC)."]}